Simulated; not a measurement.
{"formula": "TlGaSe2", "space_group": "C2/c", "property": "an insulator's quasiparticle gap, as photoemission measures it", "method": {"name": "G₀W₀, starting from the crystal as relaxed in r²SCAN+rVV10", "program": "dft", "settings": {"start": "HSE06"}, "as_run": ["G₀W₀ from HSE06, by the DFT code, on the structure that r²SCAN+rVV10 relaxed in the DFT code, with the screening's full dependence on frequency and without spin–orbit coupling or phonons."], "by_quantity": ["band gap, least direct gap: G₀W₀ from HSE06"], "in_general": "One step of many-body perturbation theory corrects a starting functional's band edges for screened exchange and correlation. Excitons, phonons and spin–orbit coupling, which usually lower absorption edges, are left out. Started from r²SCAN it averaged 0.1 eV above 24 simple solids' measured gaps, and started from HSE06 0.3, scattering by 0.2. From r²SCAN, shallow filled d levels left gaps too narrow, by 1.4 eV in CuCl and 0.5 in ZnO, probably partly because our basis is incomplete. The DFT code calculates the quasiparticle levels. Our own scripts extrapolate them in plane waves and k-points, interpolate the corrections onto the crystal's denser bands, and for heavy atoms may estimate spin–orbit coupling from its effect in r²SCAN."}, "notes": ["G₀W₀ from HSE06, by the DFT code, on the structure that r²SCAN+rVV10 relaxed in the DFT code, with the screening's full dependence on frequency and without spin–orbit coupling or phonons."], "caution": "Some of these results are doubtful; see the notes after them.", "structure": {"cell": {"a": 10.753, "b": 10.746, "c": 15.628, "beta": 100.84}, "sites": [["Tl", "8f", 0.0471, 0.2002, 0.391], ["Tl", "8f", 0.2165, 0.4426, 0.119], ["Ga", "8f", 0.0999, 0.1839, 0.6622], ["Ga", "8f", 0.1475, 0.4311, 0.8405], ["Se", "4e", 0, 0.4337, 0.25], ["Se", "4e", 0, 0.9546, 0.25], ["Se", "8f", 0.0499, 0.306, 0.9361], ["Se", "8f", 0.2045, 0.0632, 0.5667], ["Se", "8f", 0.2391, 0.1936, 0.2469]], "relaxed_in": "r²SCAN+rVV10", "starting_structure": "a measured one from the Crystallography Open Database"}, "values": {"band_gap_by_G₀W₀_from_HSE06_in_eV": 2.43, "least_direct_gap_by_G₀W₀_from_HSE06_in_eV": 2.53, "excess_of_the_least_direct_gap_over_the_band_gap_by_G₀W₀_from_HSE06_in_eV": 0.1}, "notes_on_the_results": {"notes": ["Band gap by G₀W₀: 2.43 eV, indirect, from Γ to a point near k = (0, 0.33, 0). At their nearest, the two edges' k-points lie 0.19 Å⁻¹ apart. The least direct gap is 2.53 eV, at a point near k = (0, 0.16, 0). Here k is in the reciprocal axes of the conventional cell.", "In HSE06, G₀W₀'s two edge states lie 1.82 eV apart. With bare exact exchange in place of HSE06's exchange and correlation they would lie 6.6 eV apart, so screening takes back 4.1 eV. The quasiparticles' weights Z are 0.79 at the top and 0.82 at the bottom.", "Convergence: 9 k-points, with the screening and the empty bands cut off at 100 eV, give an unconverged 2.21 eV. Extrapolating the mesh, from 4 and 9 points, changes that by +0.04 eV. Extrapolating the basis, by runs with harder PAW files and cutoffs of up to 260 eV on a coarser mesh, from r²SCAN, and by a remainder that is fitted to higher cutoffs in small cells, changes it by +0.19 eV. An edge lies between the mesh's points, where the correction is interpolated. The numerical error is about ±0.07 eV, mostly from the basis.", "Spin–orbit coupling narrows r²SCAN's gap by 0.24 eV."], "on_the_method": {"caveats": ["An edge lies between the mesh's points, where the correction is interpolated. The numerical error is about ±0.07 eV, mostly from the basis."], "uncertainty_of_the_calculation": {"band gap": "0.07 eV"}}}, "run_times": {"this_calculation": ["G₀W₀@HSE06 quasiparticle energies with their ground state, 2 runs (32 atoms, 2,246 bands, 100 eV screening cutoff): 2.0 min (4 k-points) and 2.2 min (9 k-points) on 60 vCPUs (AMD EPYC).", "G₀W₀@r²SCAN quasiparticle energies with their ground state (32 atoms, 1 k-point, 2,246 bands, 100 eV screening cutoff): 48 s on 4 vCPUs (AMD EPYC).", "G₀W₀@r²SCAN quasiparticle energies with their ground state (32 atoms, 1 k-point, 2,463 bands, 105 eV screening cutoff): 50 s on 16 vCPUs (AMD EPYC).", "G₀W₀@r²SCAN quasiparticle energies with their ground state, 2 runs (32 atoms, 1 k-point): 85 s (4,564 bands, 165 eV screening cutoff) and 6.0 min (8,738 bands, 260 eV screening cutoff) on 60 vCPUs (AMD EPYC).", "r²SCAN+rVV10 single point with band energies (32 atoms, 16 k-points, bands at 3 k-points): 10 s on 16 vCPUs (AMD EPYC).", "r²SCAN single point (32 atoms, 16 k-points): 21 s on 4 vCPUs (AMD EPYC).", "r²SCAN single point (32 atoms, 48 k-points): 58 s on 16 vCPUs (Intel Xeon).", "r²SCAN single point with band energies, 5 runs (32 atoms, 16 k-points): from 14 s (bands at 9 k-points) to 56 s (bands at 52 k-points) on 16 vCPUs (AMD EPYC), summing to 2.4 min.", "r²SCAN+SOC single point with band energies (32 atoms, 16 k-points, with a search for the band edges over many further k-points): 85 s on 16 vCPUs (AMD EPYC).", "Together these used 13 vCPU-hours."]}}